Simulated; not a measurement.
{"formula": "VCrAl", "space_group": "I4mm", "property": "electric field gradients and quadrupole couplings", "method": {"name": "r²SCAN", "program": "dft", "known_error": "In our tests on 74 crystals, none a known magnet or with a U, 83 quadrupole couplings lay typically 10% from the measured ones, but small ones can be far off, and in four salts with nearly degenerate d orbitals Fe's Mössbauer splittings were mostly 1.6 to 3 times too large."}, "notes": ["The gradients are for atoms at rest. Vzz is the tensor's principal value of largest size. A coupling is the size of eQVzz/h, for the isotope's tabulated quadrupole moment Q (Stone, IAEA, INDC(NDS)-0833, 2021).", "The gradients are those of the magnetic state, whose order, uneven filling of the orbitals or slight distortion can give a site a gradient or an asymmetry that the structure's symmetry forbids. Where it makes a site's atoms differ, the largest is given. An NQR line leaves out the hyperfine field of that order, which would split it.", "The remaining notes are on the crystal's structure and ground state.", "r²SCAN puts the magnetic metals Cr, Fe and Co too low in energy beside many of their compounds, so one that has been made can seem unstable, most of all where that element is among its competing phases.", "r²SCAN can choose the wrong magnetic order, or give one to a crystal that really has none."], "caution": "The crystal's structure or ground state is in some doubt; see the notes after the results.", "structure": {"cell": {"a": 3.125, "c": 8.598}, "sites": [["V", "2a", 0, 0, 0], ["Cr", "2a", 0, 0, 0.358], ["Al", "2a", 0, 0, 0.6826]], "relaxed_in": "r²SCAN", "starting_structure": "a calculated one from the Open Quantum Materials Database"}, "values": {"sites": {"V": {"Vzz_1e21_V_per_m2": -1.01, "asymmetry": 0.0, "isotope": "51V", "quadrupole_coupling_size_MHz": 1.27, "highest_NQR_line_MHz": 0.272}, "Cr": {"Vzz_1e21_V_per_m2": -2.63, "asymmetry": 0.0, "isotope": "53Cr", "quadrupole_coupling_size_MHz": 9.54, "highest_NQR_line_MHz": 4.77}, "Al": {"Vzz_1e21_V_per_m2": -2.05, "asymmetry": 0.0, "Vzz_axis": "along c (along its bonds to Cr and V)", "isotope": "27Al", "quadrupole_coupling_size_MHz": 7.27, "highest_NQR_line_MHz": 2.18}}}, "ground_state": {"method": "r²SCAN", "program": "dft", "energy_above_hull_meV_per_atom": 24, "magnetic_order": "ferrimagnetic"}, "notes_on_the_results": {"notes": ["By Löwdin's projections, Al's p orbital along the axis of Vzz holds 0.94 electrons, and the two across it 0.80 each on average. These counts move charge from anions to cations, so they compare only between sites with like neighbours, and to about 0.03 electron. In our tests an imbalance of under 0.2 electron followed the gradient poorly.", "The remaining notes are on the crystal's structure and ground state.", "Calculated moments can open a gap as narrow as this crystal's in one that is really a metal, as r²SCAN's do in TaSe₂, though a real gap may also be wider."]}, "run_times": {"this_property": ["r²SCAN single point with electric field gradients (3 atoms, 864 k-points, spin-polarised): 26 s on 4 vCPUs (AMD EPYC).", "r²SCAN single point (3 atoms, 864 k-points, spin-polarised): 26 s on 4 vCPUs (AMD EPYC).", "Together these used 3.5 vCPU-minutes."]}}